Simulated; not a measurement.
{"formula": "Ba2ScGaO5", "space_group": "Imma", "property": "electronic permittivity and Born charges", "method": {"name": "HSE06 perturbation theory, with the ions held, on the structure from r²SCAN", "program": "dft", "known_error": "In our tests of HSE06 on 19 crystals without moments, the electronic permittivity was typically 2% from the measured one, and at worst 35% too low."}, "notes": ["Those differ slightly, which adds to the error of any difference between the runs, and can by itself fail a check.", "The indices and the reflectance, at normal incidence, hold well below the gap and above the vibrations, and the polarisability is by Clausius and Mossotti's relation. A single permittivity is a mean over directions, and the single index and the reflectance follow from the mean electronic permittivity. The principal indices are listed lowest first, and the birefringence is their spread.", "Tensors have x along a and y in the plane of a and b, and a Born tensor is that of the atom at its site's listed position, with a row for each direction of the field. An element's sites are numbered in the structure's order.", "The structure's stability wasn't tested in HSE06.", "The remaining notes are on the crystal's structure and ground state.", "The gap in r²SCAN is typically 20 to 30% too narrow, by our tests."], "caution": "Some of these results are doubtful; see the notes after them.", "values": {"electronic_permittivity": 3.73, "refractive_index": 1.93, "principal_refractive_indices": [1.918, 1.934, 1.944], "birefringence": 0.026, "reflectance_below_the_gap": 0.101, "electronic_polarisability_Å3_per_formula_unit": 15.6, "electronic_permittivity_tensor": [[3.74, 0, 0], [0, 3.68, 0], [0, 0, 3.78]], "born_charges_e": [{"site": "Ba", "mean": 2.66, "tensor": [[2.7, 0, 0], [0, 2.4, -0.04], [0, -0.09, 2.87]]}, {"site": "Sc", "mean": 3.98, "tensor": [[4.15, 0, 0], [0, 3.5, -0.14], [0, 0.19, 4.29]]}, {"site": "Ga", "mean": 2.78, "tensor": [[2.73, 0, 0], [0, 3.24, 0], [0, 0, 2.38]]}, {"site": "O1", "mean": -2.27, "tensor": [[-2.73, 0, -0.6], [0, -2.0, 0], [-0.52, 0, -2.07]]}, {"site": "O2", "mean": -2.64, "tensor": [[-2.94, 0, -0.56], [0, -1.94, 0], [-0.57, 0, -3.04]]}, {"site": "O3", "mean": -2.26, "tensor": [[-1.83, 0, 0], [0, -2.82, -0.24], [0, -0.42, -2.13]]}]}, "structure": {"cell": {"a": 5.903, "b": 15.39, "c": 6.053}, "sites": [["Ba", "8h", 0, 0.1185, 0.5038], ["Sc", "4a", 0, 0, 0], ["Ga", "4e", 0, 0.25, 0.0629], ["O", "4c", 0.25, 0.25, 0.25], ["O", "8g", 0.25, 0.0099, 0.25], ["O", "8h", 0, 0.1426, 0.9369]], "relaxed_in": "r²SCAN", "starting_structure": "a guess, made by putting other elements into another crystal's structure, and relaxing or resizing it with learned potentials"}, "ground_state": {"method": "r²SCAN", "program": "dft", "energy_above_hull_meV_per_atom": 11, "magnetic_order": "none"}, "notes_on_the_results": {"notes": ["The field's k-mesh was a little too coarse. So HSE06's response is corrected by two thirds of the change that r²SCAN shows from that mesh to a converged one, since HSE06's electronic permittivity changed by about that share in our tests. Uncorrected, the mean electronic permittivity is 3.69.", "The remaining notes are on the crystal's structure and ground state.", "The crystal lies 11 meV per atom above another structure of this formula, one from our own calculations in space group Cmcm."]}, "run_times": {"this_property": ["HSE06 single point (18 atoms, 9 k-points): 8 s on 16 vCPUs (AMD EPYC).", "HSE06 DFPT permittivity and Born charges with their ground state (18 atoms, 9 k-points): 5.8 min on 16 vCPUs (AMD EPYC).", "r²SCAN DFPT permittivity and Born charges with their ground state (18 atoms, 9 k-points): 2.2 min on 4 vCPUs (Intel Xeon).", "r²SCAN DFPT permittivity and Born charges with their ground state (18 atoms, 32 k-points, further k-points of its own for the field's response): 17 s on 16 vCPUs (AMD EPYC).", "Together these used 1.8 vCPU-hours."]}}